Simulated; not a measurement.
{"material": "CoSb", "family": "compounds of solder joints and wire bonds", "design": {"compound": "CoSb", "pad": "Co", "solder": "Sb"}, "formula": "CoSb", "started_from": "a measured structure of the plain compound (Monatshefte für Chemie 123, 35, 1992; Crystallography Open Database 1541039)", "space_group_of_that_start": "P6_3/mmc", "method": "r²SCAN, at 0 K, with the cell and atoms relaxed and without spin–orbit coupling", "check_against_measurements": {"summary": "For plain compounds the change of volume passed its check against diffraction, where differences between two missed by 1.6 percentage points (root mean square, 106 crystals), or 2.1 for those of Fe and Co (19). Differences in the heat missed calorimetry's by 11 kJ for each mole of atoms on 44 crystals, and by 9 on 8 of Fe and Co. Young's modulus was compared with measurements on 15, one of them calculated in another structure, while Fe₃Al, tried later, gave no value. The energy above rivals is unchecked.", "properties": {"change of volume": {"bar": "met", "least_change_taken_as_resolved": "2.2 percentage points"}, "heat of reaction": {"bar": "missed, with an error in a change of 11 kJ for each mole of atoms, against a bar of 8 and 27 for predicting no change", "least_change_taken_as_resolved": "11.1 kJ/mol of atoms"}, "Young's modulus": {"bar": "missed, with an error in a ratio of a factor of 1.33, against a bar of 1.22 and 1.58 for predicting no change", "least_change_taken_as_resolved": "34%"}}}, "warnings": "The compound is in the lowest of the ordered structures that were tried, which isn't always the one that is known, and it may form only when hot or under pressure. Most measured compounds of Cu, Ni, Fe and Co give out more heat than is calculated, so a positive heat needn't mean that one doesn't form. The rivals are the elements and a list of binary compounds, calculated in the same way, with no solid solutions or ternary compounds. Phonons aren't tested.", "volume_change_on_forming_from_the_solid_elements_percent": -17.41, "heat_of_formation_kJ_per_mole_of_atoms": -4.0, "energy_above_its_rivals_kJ_per_mole_of_atoms": 5.62, "rivals_lowest_mixture_by_shares_of_the_atoms": {"Co": 0.333, "CoSb3": 0.667}, "largest_move_of_an_atom_on_relaxing_angstrom": 0.0, "largest_strain_of_the_cells_shape_percent": 5.7, "passes_the_test_of_stability": true, "test_of_stability": "On relaxing, no atom moves by over 0.6 Å and the cell's shape strains by at most 12%. The crystal also lies at most 5 kJ for each mole of atoms above its rivals, or, if the compound without additives already lies above its own rivals, at most 5 kJ more than that.", "volume_cubic_angstrom_per_atom": 17.437, "density_g_per_cm3": 8.604, "structure_before_relaxing": {"cell_angstrom": [[3.9, 0.0, 0.0], [-1.95, 3.3775, 0.0], [0.0, 0.0, 5.172]], "symbols": ["Co", "Co", "Sb", "Sb"], "fractional_positions": [[0.0, 0.0, 0.0], [0.0, 0.0, 0.5], [0.33333, 0.66667, 0.25], [0.66667, 0.33333, 0.75]]}, "structure_after_relaxing": {"cell_angstrom": [[4.0471, -0.0, -0.0], [-2.0235, 3.5049, -0.0], [0.0, 0.0, 4.9172]], "symbols": ["Co", "Co", "Sb", "Sb"], "fractional_positions": [[0.0, 0.0, 0.0], [0.0, 0.0, 0.5], [0.33333, 0.66667, 0.25], [0.66667, 0.33333, 0.75]]}, "hill_moduli_GPa": {"young": 147.3, "bulk": 100.5, "shear": 58.6}, "elastic_constants_in_the_relaxed_structures_axes_GPa": [[155.1, 60.7, 67.8, -0.0, -0.0, -0.0], [60.7, 155.1, 67.8, -0.0, -0.0, -0.0], [67.8, 67.8, 213.4, -0.0, -0.0, -0.0], [-0.0, -0.0, -0.0, 71.3, 0.0, -0.0], [-0.0, -0.0, -0.0, 0.0, 71.3, 0.0], [-0.0, -0.0, -0.0, -0.0, 0.0, 47.2]], "elasticity": "Voigt order xx, yy, zz, yz, xz, xy, with engineering shears, from stresses under strains of about 1% with the atoms relaxed. The moduli are Hill's means for random grains.", "moments_from_a_parallel_start_bohr_magnetons": [1.35, 1.35, -0.07, -0.07], "run_times": ["r²SCAN relaxation of the cell, 2 runs (4 atoms): 338 to 371 s each on 4 vCPUs (Intel Xeon).", "r²SCAN relaxation in a strained cell, 3 runs (4 atoms): 106 to 195 s each on 16 vCPUs (AMD EPYC).", "r²SCAN relaxation in a strained cell, 2 runs (4 atoms): 128 to 146 s each on 4 vCPUs (Intel Xeon)."]}